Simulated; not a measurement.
{"material": "Cu₃Sn with Sb on 5 of 10 Sn sites", "family": "alloyed compounds of solder joints and wire bonds", "design": {"compound": "Cu3Sn", "pad_additive": "none", "pad_percent": 20, "solder_additive": "Sb", "solder_percent": 50}, "formula": "Cu6SnSb", "started_from": "a measured structure of the plain compound (Müller and Lidin, Acta Crystallographica B, 2014; Crystallography Open Database 2310774)", "space_group_of_that_start": "Cmcm", "method": "r²SCAN, at 0 K, with the cell and atoms relaxed and without spin–orbit coupling", "check_against_measurements": {"summary": "For plain compounds the change of volume passed its check against diffraction, where differences between two missed by 1.6 percentage points (root mean square, 106 crystals), or 2.1 for those of Fe and Co (19). So did an additive's effect on it in alloys without Fe or Co, missing by 0.8 in 10 series. The heat was compared with calorimetry on 52 crystals, and on 11 additions, whose effects it missed by 3.7 kJ for each mole of atoms, against a bar of 2.5, and the energy above rivals is unchecked.", "properties": {"change of volume": {"bar": "missed, with an error in an additive's effect of 1.01 percentage points in alloys with Fe or Co, the only ones that missed, against a bar of 1 and 1.7 for predicting no change", "least_change_taken_as_resolved": "2.2 percentage points"}, "heat of reaction": {"bar": "missed, with an error in a change of 11 kJ for each mole of atoms, against a bar of 8 and 27 for predicting no change", "least_change_taken_as_resolved": "11.1 kJ/mol of atoms"}}}, "warnings": "The compound is in the lowest of the ordered structures that were tried, which isn't always the one that is known, and it may form only when hot or under pressure. Most measured compounds of Cu, Ni, Fe and Co give out more heat than is calculated, so a positive heat needn't mean that one doesn't form. The rivals are the elements and a list of binary compounds, calculated in the same way, with no solid solutions or ternary compounds. Phonons aren't tested.", "volume_change_on_forming_from_the_solid_elements_percent": -10.72, "heat_of_formation_kJ_per_mole_of_atoms": 4.5, "energy_above_its_rivals_kJ_per_mole_of_atoms": 5.75, "rivals_lowest_mixture_by_shares_of_the_atoms": {"Cu": 0.625, "Sb": 0.125, "CuSn": 0.25}, "largest_move_of_an_atom_on_relaxing_angstrom": 0.19, "largest_strain_of_the_cells_shape_percent": 1.8, "passes_the_test_of_stability": true, "test_of_stability": "On relaxing, no atom moves by over 0.6 Å and the cell's shape strains by at most 12%. The crystal also lies at most 5 kJ for each mole of atoms above its rivals, or, if the compound without additives already lies above its own rivals, at most 5 kJ more than that.", "volume_cubic_angstrom_per_atom": 14.263, "density_g_per_cm3": 9.048, "structure_before_relaxing": {"cell_angstrom": [[4.335, 0.0, 0.0], [0.0, 2.7613, 23.9059], [0.0, -2.7613, 23.9059]], "symbols": ["Cu", "Cu", "Cu", "Cu", "Cu", "Cu", "Cu", "Cu", "Cu", "Cu", "Cu", "Cu", "Cu", "Cu", "Cu", "Cu", "Cu", "Cu", "Cu", "Cu", "Cu", "Cu", "Cu", "Cu", "Cu", "Cu", "Cu", "Cu", "Cu", "Cu", "Sb", "Sb", "Sb", "Sn", "Sn", "Sn", "Sn", "Sb", "Sb", "Sn"], "fractional_positions": [[0.0, 0.9691, 0.9691], [0.5, 0.0309, 0.0309], [0.0, 0.8696, 0.8696], [0.5, 0.1304, 0.1304], [0.0, 0.7692, 0.7692], [0.5, 0.2308, 0.2308], [0.0, 0.6692, 0.6692], [0.5, 0.3308, 0.3308], [0.0, 0.5686, 0.5686], [0.5, 0.4314, 0.4314], [0.0, 0.7775, 0.2545], [0.5, 0.2225, 0.7455], [0.5, 0.7455, 0.2225], [0.0, 0.2545, 0.7775], [0.0, 0.1693, 0.6625], [0.5, 0.8307, 0.3375], [0.5, 0.3375, 0.8307], [0.0, 0.6625, 0.1693], [0.0, 0.0683, 0.5631], [0.5, 0.9317, 0.4369], [0.5, 0.4369, 0.9317], [0.0, 0.5631, 0.0683], [0.0, 0.968, 0.464], [0.5, 0.032, 0.536], [0.5, 0.536, 0.032], [0.0, 0.464, 0.968], [0.0, 0.8673, 0.3651], [0.5, 0.1327, 0.6349], [0.5, 0.6349, 0.1327], [0.0, 0.3651, 0.8673], [0.0, 0.4662, 0.4662], [0.5, 0.5338, 0.5338], [0.0, 0.3662, 0.3662], [0.5, 0.6338, 0.6338], [0.0, 0.2661, 0.2661], [0.5, 0.7339, 0.7339], [0.0, 0.1663, 0.1663], [0.5, 0.8337, 0.8337], [0.0, 0.0668, 0.0668], [0.5, 0.9332, 0.9332]]}, "structure_after_relaxing": {"cell_angstrom": [[4.2622, 0.0, 0.0], [-0.0, 2.7521, 24.3188], [0.0, -2.7521, 24.3188]], "symbols": ["Cu", "Cu", "Cu", "Cu", "Cu", "Cu", "Cu", "Cu", "Cu", "Cu", "Cu", "Cu", "Cu", "Cu", "Cu", "Cu", "Cu", "Cu", "Cu", "Cu", "Cu", "Cu", "Cu", "Cu", "Cu", "Cu", "Cu", "Cu", "Cu", "Cu", "Sb", "Sb", "Sb", "Sn", "Sn", "Sn", "Sn", "Sb", "Sb", "Sn"], "fractional_positions": [[-0.0, 0.96978, 0.96978], [0.5, 0.02977, 0.02977], [-0.0, 0.87074, 0.87074], [0.5, 0.13145, 0.13145], [0.0, 0.7683, 0.7683], [0.5, 0.22915, 0.22915], [0.0, 0.67069, 0.67069], [0.5, 0.32771, 0.32771], [0.0, 0.57246, 0.57246], [0.5, 0.42951, 0.42951], [0.0, 0.7806, 0.24985], [0.5, 0.21805, 0.75099], [0.5, 0.75099, 0.21805], [0.0, 0.24985, 0.7806], [0.0, 0.16745, 0.66311], [0.5, 0.83277, 0.33986], [0.5, 0.33986, 0.83277], [-0.0, 0.66311, 0.16745], [0.0, 0.06421, 0.56277], [0.5, 0.93101, 0.43782], [0.5, 0.43782, 0.93101], [-0.0, 0.56277, 0.06421], [-0.0, 0.9681, 0.4629], [0.5, 0.02871, 0.53817], [0.5, 0.53817, 0.02871], [-0.0, 0.4629, 0.9681], [-0.0, 0.87131, 0.36231], [0.5, 0.13273, 0.63749], [0.5, 0.63749, 0.13273], [0.0, 0.36231, 0.87131], [-0.0, 0.46566, 0.46566], [0.5, 0.53476, 0.53476], [0.0, 0.3654, 0.3654], [0.5, 0.63496, 0.63496], [-0.0, 0.26499, 0.26499], [0.5, 0.73335, 0.73335], [0.0, 0.16673, 0.16673], [0.5, 0.83345, 0.83345], [-0.0, 0.06719, 0.06719], [0.5, 0.93374, 0.93374]]}, "additives_sites": "One ordered arrangement, the lowest that the learned potential PET-MAD found on relaxing candidates. It also gave the starting volume.", "unused_percentage": "Where the design's additive is \"none\", nothing is added, and the percentage beside it has no effect.", "run_times": ["search of arrangements with the learned potential PET-MAD (40 atoms): 142 s on 16 vCPUs (AMD EPYC).", "r²SCAN relaxation of the cell, 2 runs (40 atoms): 2,206 to 3,729 s each on 16 vCPUs (Intel Xeon).", "r²SCAN bands in the DFT code (40 atoms): 230 s on 16 vCPUs (Intel Xeon)."]}